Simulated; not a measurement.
{"material": "amorphous C₇₆Si₂₄ at 2.049 g/cm³", "family": "covalent amorphous films", "design": {"base": "C", "second": "Si", "second_percent": 24, "third": null, "third_percent": 0, "fourth": null, "fourth_percent": 0, "packing": 71}, "nominal_atomic_percent": {"C": 76.0, "Si": 24.0}, "method": "One cell of this glass, which learned potentials quenched from the melt and DFT then relaxed. One cell's values scatter about the glass's. Springs hindered gas molecules from forming while it was hot, and where there is Si they also hinder any O from bonding to C or H. The density is an input. So fast a quench leaves far more dangling bonds than a real film has, and the composition may really crystallise or unmix. VASP then calculated the cells in r²SCAN+rVV10 at one k-point, without spin. A cell counts as relaxed if no force is over 0.15 eV/Å. A learned potential proposes how the ions follow a strain or a field, and directions in which it slides are pinned. That can leave one cell's modulus a fifth too high. The moduli are Voigt's averages, an upper bound. Neighbours are counted within 0.4 Å of the sum of their covalent radii but not across four-membered rings, and their means are over the atoms other than hydrogen. The mean bond length averages each kind of bond's median, and leaves out bonds to hydrogen. The formation energy is from the elements' crystals and molecules, whose runs had their own cutoff and k-meshes, with no correction. The electrons' responses are plain r²SCAN's. The spectrum is of independent electrons on a finer mesh, with the empty bands raised by HSE06's shift. The index is at 633 nm, from ε∞ in a finite field, with that spectrum's dispersion. A defect's absorption can pull a cell's index below √ε∞.", "check_against_measurements": {"summary": "Against measurements on deposited films, at their measured densities, this method's mean error, and its root-mean-square error in a change, were: Young's modulus 15% high and 31% (9 cases, and 4 with no value); index 31% high and 76% (10 cases, and 7 with no value); dielectric constant κ 4% low and 23% (13 cases, and 1 with no value). Over amorphous materials of all sorts, they were 1% high and 2% for 50 bond lengths, and 1% high and 13% for 53 coordination numbers. The index did no better than predicting no change. No formation energy or thermal conductivity was compared.", "properties": {"Young's modulus": {"bar": "missed, with an error in a change of 31%, against a bar of 22% and 143% for predicting no change", "least_change_taken_as_resolved": "37%"}, "dielectric constant κ": {"bar": "missed, with an error in a change of 23%, against a bar of 15% and 40% for predicting no change", "least_change_taken_as_resolved": "27%"}, "mean bond length": {"bar": "missed, with an error in a change of 2.7% among films, against a bar of 2% and 22% for predicting no change", "least_change_taken_as_resolved": "4%"}, "mean coordination number": {"bar": "missed, with an error in a change of 13% (15% among films), against a bar of 10% and 69% for predicting no change", "least_change_taken_as_resolved": "17%"}}, "failed": {"refractive index": "an error in a change of 76%, against a bar of 3.5% and 18% for predicting no change"}}, "atoms_in_the_cell": {"C": 76, "Si": 24}, "density_g_per_cm3": 2.049, "youngs_modulus_gpa": 151.683, "mean_coordination": 3.2, "mean_bond_length_angstrom": 1.698, "formation_energy_ev_per_atom": 0.557, "pressure_gpa": -4.98, "bulk_modulus_gpa": 93.514, "shear_modulus_gpa": 61.677, "hse06_gap_between_levels_at_gamma_ev": 0.239, "failures": ["It gave no response to a field. Its gap in r²SCAN is under 0.25 eV, which is too narrow for a finite field."], "structure_from_the_learned_potential": {"cubic_cell_side_angstrom": 10.875, "positions_angstrom": {"C": [[0.419, 1.423, 5.838], [2.624, 10.186, 3.134], [4.356, 2.111, 5.404], [8.201, 0.486, 10.527], [2.82, 9.309, 0.18], [1.225, 5.057, 9.294], [3.162, 2.794, 2.402], [0.799, 1.839, 7.154], [7.354, 8.2, 0.438], [9.921, 5.012, 3.381], [3.267, 3.612, 3.51], [0.946, 3.255, 7.423], [3.384, 9.924, 4.294], [6.523, 2.794, 2.877], [5.151, 3.476, 8.833], [4.288, 4.651, 6.884], [1.303, 3.751, 8.756], [3.933, 8.37, 6.351], [2.544, 6.572, 5.725], [6.602, 3.374, 0.401], [5.41, 2.181, 2.618], [9.293, 6.17, 1.308], [3.836, 4.486, 5.571], [9.464, 9.374, 1.436], [5.066, 1.026, 8.901], [8.88, 8.394, 0.335], [9.227, 3.075, 9.63], [0.206, 2.329, 4.769], [10.251, 5.641, 2.155], [0.04, 9.817, 1.556], [0.786, 5.701, 1.982], [1.676, 1.524, 10.106], [3.89, 10.02, 0.236], [4.673, 3.438, 7.509], [1.966, 3.673, 0.173], [4.791, 0.962, 7.541], [4.621, 2.202, 6.806], [1.111, 6.031, 0.631], [2.618, 4.87, 3.694], [5.463, 4.714, 9.432], [5.446, 2.258, 9.476], [4.676, 9.297, 7.138], [1.971, 1.38, 0.742], [1.684, 2.901, 9.863], [9.132, 2.297, 3.063], [4.376, 5.966, 7.491], [1.63, 5.045, 10.685], [3.952, 3.3, 4.787], [2.294, 2.784, 1.211], [10.425, 1.666, 3.473], [9.751, 7.161, 0.42], [6.871, 0.764, 10.643], [2.148, 7.798, 4.921], [0.712, 4.165, 6.353], [5.18, 5.99, 8.781], [3.69, 6.995, 6.674], [5.781, 7.137, 9.4], [0.927, 8.011, 4.278], [4.656, 10.645, 6.769], [0.256, 4.639, 3.944], [8.514, 9.839, 2.25], [1.337, 5.105, 3.111], [3.007, 5.419, 4.917], [6.564, 7.06, 10.625], [0.399, 3.711, 5.058], [4.214, 1.742, 2.29], [6.589, 5.827, 0.432], [8.88, 3.76, 8.655], [0.312, 7.148, 0.016], [8.542, 4.62, 7.58], [6.306, 2.184, 10.621], [6.145, 4.638, 10.691], [7.413, 10.156, 2.846], [8.665, 2.651, 1.807], [3.17, 8.784, 5.146], [7.365, 3.441, 1.731]], "Si": [[4.648, 0.268, 4.996], [0.281, 9.402, 8.835], [7.688, 2.306, 4.308], [7.057, 10.815, 4.552], [5.825, 8.784, 8.533], [10.543, 0.085, 4.755], [0.203, 0.951, 1.561], [10.144, 7.417, 5.075], [1.026, 8.964, 0.108], [1.005, 0.679, 8.623], [6.356, 9.022, 1.737], [3.244, 0.271, 1.658], [9.078, 6.403, 7.873], [8.02, 4.219, 5.895], [8.461, 5.792, 4.194], [5.481, 10.484, 10.038], [8.828, 9.534, 5.692], [8.084, 8.666, 7.788], [0.775, 6.076, 6.534], [7.669, 5.447, 1.881], [8.936, 9.699, 9.76], [9.352, 1.923, 0.208], [0.915, 9.546, 3.256], [0.342, 6.645, 8.836]]}}, "structure_relaxed_by_dft": {"cubic_cell_side_angstrom": 10.875, "positions_angstrom": {"C": [[0.408, 1.415, 5.837], [2.536, 10.17, 3.164], [4.366, 2.079, 5.385], [8.234, 0.508, 10.503], [2.829, 9.375, 0.327], [1.175, 5.037, 9.321], [3.141, 2.749, 2.395], [0.824, 1.808, 7.16], [7.32, 8.189, 0.484], [9.895, 5.062, 3.433], [3.244, 3.557, 3.506], [0.97, 3.221, 7.436], [3.357, 9.906, 4.28], [6.489, 2.817, 2.832], [5.194, 3.468, 8.804], [4.344, 4.634, 6.842], [1.309, 3.727, 8.761], [3.971, 8.344, 6.309], [2.606, 6.536, 5.694], [6.603, 3.386, 0.385], [5.409, 2.124, 2.544], [9.266, 6.263, 1.375], [3.895, 4.468, 5.527], [9.433, 9.346, 1.411], [5.094, 1.016, 8.886], [8.841, 8.414, 0.28], [9.21, 3.174, 9.64], [0.194, 2.341, 4.786], [10.223, 5.742, 2.224], [10.868, 9.783, 1.567], [0.758, 5.771, 2.022], [1.678, 1.507, 10.094], [3.965, 10.005, 0.227], [4.723, 3.423, 7.476], [1.954, 3.661, 0.183], [4.821, 0.951, 7.529], [4.658, 2.18, 6.787], [1.058, 6.017, 0.652], [2.616, 4.83, 3.667], [5.498, 4.711, 9.398], [5.475, 2.251, 9.46], [4.676, 9.291, 7.138], [1.944, 1.358, 0.729], [1.687, 2.893, 9.865], [9.096, 2.292, 3.061], [4.434, 5.958, 7.462], [1.606, 5.029, 10.707], [3.968, 3.261, 4.768], [2.281, 2.764, 1.211], [10.396, 1.649, 3.487], [9.71, 7.181, 0.409], [6.896, 0.771, 10.662], [2.115, 7.78, 4.984], [0.762, 4.136, 6.365], [5.227, 5.985, 8.739], [3.758, 6.972, 6.636], [5.809, 7.139, 9.372], [0.83, 8.007, 4.459], [4.645, 10.626, 6.755], [0.245, 4.651, 3.963], [8.491, 9.782, 2.261], [1.305, 5.081, 3.114], [3.06, 5.402, 4.858], [6.548, 7.059, 10.62], [0.418, 3.715, 5.072], [4.195, 1.688, 2.271], [6.556, 5.836, 0.432], [8.9, 3.849, 8.639], [0.273, 7.121, 10.871], [8.614, 4.65, 7.511], [6.318, 2.187, 10.62], [6.14, 4.64, 10.675], [7.451, 10.129, 2.927], [8.647, 2.665, 1.801], [3.163, 8.759, 5.145], [7.353, 3.464, 1.713]], "Si": [[4.642, 0.239, 4.966], [0.314, 9.395, 8.87], [7.632, 2.334, 4.296], [7.024, 10.875, 4.565], [5.822, 8.784, 8.525], [10.488, 0.11, 4.742], [0.192, 0.977, 1.576], [9.964, 7.474, 5.179], [1.039, 8.951, 0.164], [1.08, 0.647, 8.61], [6.334, 8.923, 1.809], [3.178, 0.211, 1.631], [9.233, 6.485, 7.557], [7.968, 4.188, 5.891], [8.382, 5.801, 4.226], [5.502, 10.491, 10.034], [8.768, 9.607, 5.694], [8.062, 8.73, 7.775], [0.988, 5.999, 6.64], [7.633, 5.493, 1.897], [8.957, 9.732, 9.725], [9.344, 1.975, 0.181], [0.814, 9.516, 3.336], [0.346, 6.671, 8.85]]}}, "run_times": ["melt and quenches on learned NEPs in LAMMPS, and an anneal on PET-MAD-S 1.6, 6 runs (100 atoms): 2,576 to 4,390 s each on 4 vCPUs (AMD EPYC, Intel Xeon).", "r²SCAN+rVV10 relaxation in VASP, 4 runs (100 atoms): 276 to 792 s each on 16 vCPUs (AMD EPYC, Intel Xeon).", "a step, with no result, 2 runs: 44 to 74 s each on 16 vCPUs (AMD EPYC, Intel Xeon).", "r²SCAN+rVV10 elastic constants in VASP, 4 runs (100 atoms): 769 to 992 s each on 16 vCPUs (AMD EPYC).", "HSE06 levels in VASP, 2 runs (100 atoms): 80 to 118 s each on 16 vCPUs (AMD EPYC).", "r²SCAN optical spectrum in VASP, 2 runs (100 atoms): 346 to 353 s each on 16 vCPUs (Intel Xeon)."]}